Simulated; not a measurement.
{"formula": "AgGa7Al3", "space_group": "P3m1", "property": "electric field gradients and quadrupole couplings", "method": {"name": "r²SCAN", "program": "dft", "known_error": "In our tests on 74 crystals, 83 quadrupole couplings of various elements lay typically 10% from the measured ones, and within 25% four times in five, though small ones can be far off."}, "notes": ["The gradients are for atoms at rest. Vzz is the tensor's principal value of largest size. A coupling is the size of eQVzz/h, for the isotope's tabulated quadrupole moment Q (Stone, IAEA, INDC(NDS)-0833, 2021). A site's number counts its element's sites in the structure's order."], "caution": "Some of these results are doubtful; see the notes after them.", "values": {"sites": {"Ag": {"Vzz_1e21_V_per_m2": -4.04, "asymmetry": 0.0}, "Ga1": {"Vzz_1e21_V_per_m2": -5.52, "asymmetry": 0.0, "isotope": "69Ga", "quadrupole_coupling_size_MHz": 22.8, "highest_NQR_line_MHz": 11.4}, "Ga2": {"Vzz_1e21_V_per_m2": -5.4, "asymmetry": 0.14, "isotope": "69Ga", "quadrupole_coupling_size_MHz": 22.3, "highest_NQR_line_MHz": 11.2}, "Ga3": {"Vzz_1e21_V_per_m2": -5.49, "asymmetry": 0.11, "isotope": "69Ga", "quadrupole_coupling_size_MHz": 22.7, "highest_NQR_line_MHz": 11.4}, "Al": {"Vzz_1e21_V_per_m2": -1.37, "asymmetry": 0.09, "Vzz_axis": "along c", "isotope": "27Al", "quadrupole_coupling_size_MHz": 4.86, "highest_NQR_line_MHz": 1.45}}}, "structure": {"cell": {"a": 6.134, "c": 6.052}, "sites": [["Ag", "1a", 0, 0, 0], ["Ga", "1b", "1/3", "2/3", 0.3053], ["Ga", "3d", 0.5187, 0.4813, 0.9797], ["Ga", "3d", 0.822, 0.178, 0.3459], ["Al", "3d", 0.1702, 0.8298, 0.6626]], "relaxed_in": "r²SCAN", "starting_structure": "a calculated one from the Alexandria database"}, "ground_state": {"method": "r²SCAN", "program": "dft", "energy_above_hull_meV_per_atom": 115, "magnetic_order": "none"}, "notes_on_the_results": {"notes": ["Among the atoms of Al, Vzz lies along 3 different directions.", "By Löwdin's projections, Al's p orbital along the axis of Vzz holds 0.72 electrons, and the two across it 0.64 each on average. These counts move charge from anions to cations, so they compare only between sites with like neighbours, and to about 0.03 electron. In our tests an imbalance of under 0.2 electron followed the gradient poorly.", "At Ag, Ga1, Ga2 and Ga3, a coarser mesh of k-points may change the gradient by up to a quarter, or by 0.04 × 10²¹ V/m² where it is small."]}, "run_times": {"this_property": ["r²SCAN single point with electric field gradients (11 atoms, 1,188 k-points): 14 s on 16 vCPUs (AMD EPYC).", "r²SCAN single point with electric field gradients (11 atoms, 486 k-points): 19 s on 4 vCPUs (AMD EPYC).", "r²SCAN single point (11 atoms, 486 k-points): 52 s on 4 vCPUs (Intel Xeon).", "Together these used 8.5 vCPU-minutes."]}}